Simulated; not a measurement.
{"formula": "TaVMn4", "space_group": "F-43m", "property": "magnetic ordering temperature, exchange couplings and magnons", "method": {"name": "r²SCAN linear response, with a classical Monte Carlo", "program": "The DFT code and UppASD 6.0.2"}, "notes": ["The spins are turned slightly, with all the electrons free to relax, and the energy is mapped on E = −Σ J e·e over pairs of unit vectors, so a positive J favours parallel spins.", "The model leaves out anisotropy, which can hold a collinear order against a small gain.", "The Curie–Weiss temperature is much rougher than an ordering temperature, and can have the wrong sign where couplings compete.", "A coupling's neighbours are the number of such pairs that an atom of its first site has, on average.", "The values leave out spin–orbit coupling.", "The remaining notes are on the crystal's structure and ground state.", "r²SCAN can give a metal moments that are too large, or that the real one lacks, and can choose the wrong order."], "caution": "Some of these results are doubtful; see the notes after them.", "structure": {"cell": {"a": 6.872}, "sites": [["Ta", "4a", 0, 0, 0], ["V", "4c", 0.25, 0.25, 0.25], ["Mn", "16e", 0.624, 0.624, 0.624]], "relaxed_in": "r²SCAN", "starting_structure": "a calculated one from the Alexandria database"}, "values": {"neel_temperature_K": null, "mean_field_temperature_K": null, "curie_weiss_temperature_K": -1950, "model_keeps_the_order": false, "magnon_bandwidth_meV": null, "mean_spins_with_what_they_induce_μB": {"V": 1.97, "Mn": 2.26}, "chief_couplings": [{"pair": "Mn–Mn", "distance_Å": 2.41, "neighbours": 2, "spins": "opposed", "J_meV": -88.8}, {"pair": "Mn–Mn", "distance_Å": 2.41, "neighbours": 1, "spins": "parallel", "J_meV": -52.1}, {"pair": "Mn–Mn", "distance_Å": 2.45, "neighbours": 1, "spins": "parallel", "J_meV": -63.3}, {"pair": "Mn–Mn", "distance_Å": 2.45, "neighbours": 2, "spins": "parallel", "J_meV": -10.5}, {"pair": "Mn–Mn", "distance_Å": 4.21, "neighbours": 4, "spins": "opposed", "J_meV": -8.8}, {"pair": "Mn–Mn", "distance_Å": 4.21, "neighbours": 8, "spins": "half opposed", "J_meV": -3.5}, {"pair": "Mn–Mn", "distance_Å": 4.86, "neighbours": 2, "spins": "parallel", "J_meV": 30.4}, {"pair": "Mn–Mn", "distance_Å": 4.86, "neighbours": 6, "spins": "67% opposed", "J_meV": -10.5}, {"pair": "Mn–Mn", "distance_Å": 4.86, "neighbours": 4, "spins": "opposed", "J_meV": 6.0}, {"pair": "V–Mn", "distance_Å": 2.85, "neighbours": 8, "spins": "opposed", "J_meV": -40.2}, {"pair": "V–Mn", "distance_Å": 2.85, "neighbours": 4, "spins": "parallel", "J_meV": -29.8}, {"pair": "V–Mn", "distance_Å": 4.45, "neighbours": 4, "spins": "parallel", "J_meV": -19.1}, {"pair": "V–Mn", "distance_Å": 4.47, "neighbours": 8, "spins": "opposed", "J_meV": -13.5}, {"pair": "V–Mn", "distance_Å": 4.47, "neighbours": 4, "spins": "parallel", "J_meV": -7.8}]}, "ground_state": {"method": "r²SCAN", "program": "dft", "energy_above_hull_meV_per_atom": 148, "magnetic_order": "antiferromagnetic"}, "notes_on_the_results": {"notes": ["In this calculation it is a metal.", "All of one atom's couplings add up to: V +223, Mn +168 meV. In such a sum each counts as positive where it favours this order. The model fades them out between 12 and 24 Å, and each sum is of the faded ones, though the chief couplings are given whole. Couplings that aren't listed change these sums markedly. Pairs that the crystal's symmetry relates have different couplings in this order, which no Heisenberg model on a rigid lattice would give. One cause may be that the order strains the cell, so that the pairs' lengths differ from those listed by up to 0.05 Å. The couplings are therefore averaged, and then add up to: V +183, Mn +28.0 meV. In the model, parallel spins lie 282 meV per spin above this order, with the structure held.", "Cooled in UppASD, the model ends in a spiral or canted state, 57 meV per spin below this order. That gain is 65.9% of the cooled state's energy. In that state the Mn–Mn pairs at 2.45 Å that are parallel in this order have a mean cosine of −0.20, and the Mn–Mn pairs at 4.86 Å that are opposed in this order have a mean cosine of +0.29. That is for the averaged couplings. With those that were calculated, a small turn lowers this order's energy markedly, so a canted state or another order may lie lower.", "In a classical Monte Carlo (UppASD) the cooled state orders at 332 K, against 712 K in mean field. Since that state isn't the collinear order that was calculated, neither of its temperatures is given as a value. Couplings from small turns may not hold so far from the calculated order, so they suggest only that turning some spins would lower it.", "The response is on a k-mesh of 500 points, with a smearing of 0.1 eV.", "A metal's distant couplings converge slowly. In our test on 142 metals of up to 16 atoms, by the force theorem, a k-mesh 1.5 times as fine, with the couplings faded out by 36 Å, changed the mean-field temperature by a median 1%. It changed those stiffnesses and magnon speeds that we would give as values by a median 3%, and one in ten by over 14%, and it reversed the order's stability against small turns in 9 of the metals.", "The remaining notes are on the crystal's structure and ground state.", "In its magnetic order, a distortion strains the crystal by up to 0.3% and shifts atoms by up to 0.04 Å, which is averaged out in the structure that is given."]}, "run_times": {"this_property": ["r²SCAN single point (12 atoms, 96 k-points, spin-polarised, light settings): 22 s on 4 vCPUs (Intel Xeon).", "r²SCAN single point with exchange couplings (12 atoms, 500 k-points, spin-polarised): 26 min on 16 vCPUs (Intel Xeon).", "UppASD, classical Heisenberg Monte Carlo temperature scan with the model's ground state (10 spins and 17,890 couplings per cell, supercells of some thousands of spins): 17 min on 4 vCPUs (AMD EPYC).", "Together these used 8.2 vCPU-hours."]}}